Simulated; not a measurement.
{"title": "Ligand's removal by adsorbed hydrogen, on bare Pt(111): first HF dissociates at a bond to H; and in this step the two parts join again and leave", "sort": "ligand's removal by adsorbed hydrogen", "process": "Steps of this sort occur in the reducing step of a metal's deposition. These molecules and this surface are one of many combinations that were calculated for comparison, and need not be a working process.", "equation": "F* + H* → HF", "notation": "A star marks what is bound to the surface.", "surface": "bare Pt(111), carrying the product of HF → F* + H*", "molecules": ["HF, hydrogen fluoride"], "series": [{"series": "on several surfaces: first HF dissociates at a bond to H; and in this step the two parts join again and leave", "what_changes": "the surface", "here": "bare Pt(111)"}, {"series": "on bare Pt(111): first HL dissociates at a bond to H; and in this step the two parts join again and leave", "what_changes": "the ligand L", "here": "F"}], "method": {"slab": "The slab was cut from the bulk crystal, with 4 atomic layers. The lowest 2 are held at the bulk's places. The cell has r²SCAN+rVV10's own lattice constants. For this record DFT relaxed all but the 32 held atoms of the slab's 66 (Pt₆₄HF), in a periodic cell of 11.10 by 11.10 Å at 120° (1.07 nm²) that is 22.5 Å high.", "dft": "Plane-wave PAW DFT in our DFT code, with a cutoff of 570 eV (around which the plane waves fade out), a 3×3 mesh of k-points centred on Γ, Gaussian smearing of 0.2 eV and a dipole correction. Each gas is one molecule in a box, at the same cutoff. Structures were converged on r²SCAN+rVV10's own forces, to 0.03 eV/Å unless a doubt says otherwise, by our optimiser, in which a learned potential only chooses the next point. Each energy is then a single point with a search for lower electronic states, magnetic ones included. The values in rev-vdW-DF2 and RPBE are such single points on r²SCAN+rVV10's structures, and not those methods' own minima or saddles. RPBE has no dispersion term, so can put a state that dispersion binds, as it does a large adsorbed molecule, far too high.", "search": "Paths were searched with the potential PET-MAD (PET-MAD-S 1.6, learned from r²SCAN without spin), with D3(BJ) added. From 1 choice of reacting atoms it relaxed 190 poses with the bonds half made, tried to climb from 2 of them to saddles, and drove the bonds from 20 other starts, and found 20 paths, repeats included. A second learned potential made 121 further searches for saddles. 5 of the lowest paths were then tried in DFT. The record gives one that runs downhill from the gas if there is one, and otherwise the lowest, preferring those without side reactions. Each saddle has a negative curvature in DFT, and was followed down on both sides. A lower path, or another reaction altogether, may exist.", "zero_point_terms": "They are harmonic, from the vibrations of 6 atoms at and around the reacting bonds, with all the others held. Each is for r²SCAN+rVV10's own states, and needn't suit a method whose value is between others.", "warnings": "The optimiser's points go through the program's interface for dynamics, which can warn of a trajectory's energy whenever the search jumps to an unrelated structure. A real change of electronic state at a given structure shows against its single point, and is then listed as a doubt."}, "known_errors": ["Too few measurements were found to check this sort of step. Against the barrier to H₂'s desorption from Cu(111), derived from experiments, r²SCAN+rVV10 was 0.10 eV too high (11% of its size). On the same structures the error was 0.01 eV (1%) in rev-vdW-DF2, 0.01 eV (1%) in RPBE.", "In 97 random steps of this kind, searched with one potential, a second search with twice the tries found a path more than 0.1 eV lower, or one with no barrier, in 16, where barriers averaged 0.9 eV. Three slower ones hadn't ended, and neither search can find a mechanism that wasn't among its routes.", "On our structures, mostly of non-metals, VASP's single points repeated 133 of r²SCAN+rVV10's barriers to 0.008 eV on average (1% of their mean size), and 159 reaction energies to 0.012 eV (1%). A finer k-mesh moved such values by under 0.01 eV on average (under 1%), and by 0.17 eV at most.", "Energies are electronic ones, extrapolated to no smearing, with no zero-point, thermal or entropy terms and no spin–orbit coupling. They hold for this slab and coverage, and the slab's size wasn't varied for this case."], "doubts": ["Some of these results are doubtful; see the notes after them."], "reacting_bonds": {"site_and_mechanism": "from neighbouring sites", "bonds_to_form": ["H66–F65"], "bonds_free_to_break_or_stay": ["H66–Pt53", "H66–Pt56", "H66–Pt57", "F65–Pt60"]}, "outcome": "One saddle was found on the path.", "values": [{"quantity": "barrier", "definition": "The energy of the saddle less that of the surface before the step.", "eV": {"r²SCAN+rVV10": 0.36, "rev-vdW-DF2": 0.25, "RPBE": 0.28}, "agreement": "The slab's 2 methods with dispersion span 0.11 eV, or 31% of r²SCAN+rVV10's value.", "zero_point_term_to_add_eV": {"r²SCAN+rVV10": -0.02}}, {"quantity": "reverse barrier", "definition": "The energy of the saddle less that of the path's end.", "eV": {"r²SCAN+rVV10": 0.74, "rev-vdW-DF2": 0.78, "RPBE": 0.98}, "agreement": "The slab's 2 methods with dispersion span 0.04 eV, or 5% of r²SCAN+rVV10's value.", "zero_point_term_to_add_eV": {"r²SCAN+rVV10": -0.1}}, {"quantity": "reaction energy", "definition": "The energy of the products apart less that of the surface before the step. It's negative where the step releases energy. The surface after was relaxed from this path's end, and may not be in its lowest form.", "eV": {"r²SCAN+rVV10": -0.14, "rev-vdW-DF2": -0.38, "RPBE": -0.75}, "agreement": "The slab's 2 methods with dispersion agree on the sign, and span 0.24 eV, or 171% of r²SCAN+rVV10's value. RPBE, without dispersion, has the same sign as r²SCAN+rVV10.", "zero_point_term_to_add_eV": {"r²SCAN+rVV10": 0.07}}, {"quantity": "reaction energy before anything leaves", "definition": "The energy of the path's end less that of the surface before the step.", "eV": {"r²SCAN+rVV10": -0.38, "rev-vdW-DF2": -0.53, "RPBE": -0.7}, "agreement": "The slab's 2 methods with dispersion agree on the sign, and span 0.15 eV, or 39% of r²SCAN+rVV10's value. RPBE, without dispersion, has the same sign as r²SCAN+rVV10.", "zero_point_term_to_add_eV": {"r²SCAN+rVV10": 0.09}}, {"quantity": "desorption energy of what leaves", "definition": "The energy of the products apart less that of the path's end. It includes the surface's relaxation afterwards, and no barrier to it was searched for.", "eV": {"r²SCAN+rVV10": 0.24, "rev-vdW-DF2": 0.15, "RPBE": -0.05}, "agreement": "The slab's 2 methods with dispersion agree on the sign, and span 0.09 eV, or 38% of r²SCAN+rVV10's value. RPBE, without dispersion, has the opposite sign to r²SCAN+rVV10.", "zero_point_term_to_add_eV": {"r²SCAN+rVV10": -0.02}}], "rate_constants": {"about": "log₁₀ of rates in s⁻¹ over one saddle at one site, by harmonic transition-state theory. Each takes its method's energies, and r²SCAN+rVV10's quantum vibrations of the atoms that the zero-point terms cover, with those under 50 cm⁻¹ raised to that. The spread is that of the methods with dispersion. It isn't the whole error, since tunnelling, other paths, anharmonic motion and the other atoms' entropy are left out. None is given where a barrier is too low for the theory, or from a molecule that the method binds by under 3kT. They haven't been checked against measurements, and aren't rates of growth or etching.", "tables": [{"of": "From the surface before the step over the saddle.", "rates": [{"celsius": 100, "log10_per_second": {"r²SCAN+rVV10": 7.9, "rev-vdW-DF2": 9.3, "RPBE": 8.9}, "spread_in_decades": 1.4}, {"celsius": 200, "log10_per_second": {"r²SCAN+rVV10": 8.9, "rev-vdW-DF2": 10.0, "RPBE": 9.7}, "spread_in_decades": 1.1}, {"celsius": 300, "log10_per_second": {"r²SCAN+rVV10": 9.5, "rev-vdW-DF2": 10.5, "RPBE": 10.2}, "spread_in_decades": 1.0}, {"celsius": 400, "log10_per_second": {"r²SCAN+rVV10": 10.0, "rev-vdW-DF2": 10.8, "RPBE": 10.6}, "spread_in_decades": 0.8}]}, {"of": "Backwards from the path's end over the saddle. The molecule can desorb instead, so this doesn't rank gases by how readily they react.", "rates": [{"celsius": 100, "log10_per_second": {"r²SCAN+rVV10": 2.8, "rev-vdW-DF2": 2.3, "RPBE": null}, "spread_in_decades": 0.5}, {"celsius": 200, "log10_per_second": {"r²SCAN+rVV10": 4.6, "rev-vdW-DF2": 4.1, "RPBE": null}, "spread_in_decades": 0.5}, {"celsius": 300, "log10_per_second": {"r²SCAN+rVV10": 5.7, "rev-vdW-DF2": null, "RPBE": null}}, {"celsius": 400, "log10_per_second": {"r²SCAN+rVV10": 6.5, "rev-vdW-DF2": null, "RPBE": null}}]}]}, "notes": ["A separate search over sites and conformers found no product of this equation alone that lies more than 0.05 eV below this path's."], "states": {"about": "All of these are r²SCAN+rVV10's, unless a key names another method. An atom's number is its place in the cell, and a bonded neighbour is any atom within about 1.3 times the sum of the covalent radii, which at a saddle can be a mere contact. Energies count from the surface before the step, with any arriving gas far away. An imaginary wavenumber is from DFT's curvature along a direction that the optimiser's model gave, so its size is a lower limit. Stiff vibrations are the harmonic ones above 1300 cm⁻¹, of the atoms around the reacting bonds alone. Where a molecule has no bound empty level, its LUMO is a state of its box. A d band's centre is taken from 10 eV below the Fermi level to 5 eV above. The dipole is the whole cell's, and is positive where its positive end is on top.", "in_order": [{"state": "the surface before the step", "is": "a minimum", "energy_eV": 0.0, "lengths_Å": {"H66–F65": 3.41, "H66–Pt53": 1.85, "H66–Pt56": 1.85, "H66–Pt57": 1.86, "F65–Pt60": 1.95}, "bonded_neighbours_Å": {"Pt53": "H66 1.85, 9 Pt at 2.74 to 2.84", "Pt56": "H66 1.85, 9 Pt at 2.73 to 2.88", "Pt57": "H66 1.86, 9 Pt at 2.73 to 2.88", "Pt60": "F65 1.95, 9 Pt at 2.78 to 2.83", "F65": "Pt60 1.95", "H66": "Pt53 1.85, Pt56 1.85, Pt57 1.86"}, "bader_charges_e": {"Pt53": -0.01, "Pt56": 0.01, "Pt57": 0.01, "Pt60": 0.33, "F65": -0.57, "H66": -0.06}, "work_function_eV": 6.19, "d_band_centres_from_the_fermi_level_eV": {"Pt53": -2.55, "Pt56": -2.55, "Pt57": -2.55, "Pt60": -2.76}, "dipole_e_Å": -0.23}, {"state": "the path's start", "is": "a minimum", "energy_eV": 0.01, "lengths_Å": {"H66–F65": 2.97, "H66–Pt53": 3.21, "H66–Pt56": 1.54, "H66–Pt57": 3.27, "F65–Pt60": 1.95}}, {"state": "the saddle", "is": "a saddle", "energy_eV": 0.36, "lengths_Å": {"H66–F65": 1.44, "H66–Pt53": 3.67, "H66–Pt56": 1.65, "H66–Pt57": 2.94, "F65–Pt60": 2.08}, "angles_deg": {"Pt53–H66–F65": 138, "Pt56–H66–F65": 147, "Pt57–H66–F65": 94, "Pt60–F65–H66": 84}, "imaginary_wavenumber_per_cm": 585, "stiff_vibrations_per_cm": [1369], "bonded_neighbours_Å": {"Pt53": "9 Pt at 2.76 to 2.81", "Pt56": "H66 1.65, 9 Pt at 2.76 to 2.86", "Pt57": "9 Pt at 2.75 to 2.81", "Pt60": "F65 2.08, 9 Pt at 2.70 to 2.88", "F65": "Pt60 2.08", "H66": "Pt56 1.65"}, "bader_charges_e": {"Pt53": -0.05, "Pt56": -0.13, "Pt57": -0.03, "Pt60": 0.24, "F65": -0.59, "H66": 0.3}, "work_function_eV": 6.11, "dipole_e_Å": -0.17}, {"state": "the path's end", "is": "a minimum", "energy_eV": -0.38, "lengths_Å": {"H66–F65": 0.94, "H66–Pt53": 4.23, "H66–Pt56": 2.56, "H66–Pt57": 3.29, "F65–Pt60": 2.94}, "stiff_vibrations_per_cm": [3751], "bonded_neighbours_Å": {"Pt53": "9 Pt at 2.77 to 2.79", "Pt56": "9 Pt at 2.77 to 2.80", "Pt57": "9 Pt at 2.77 to 2.79", "Pt60": "9 Pt at 2.77 to 2.79", "F65": "H66 0.94", "H66": "F65 0.94"}, "bader_charges_e": {"Pt53": -0.05, "Pt56": -0.12, "Pt57": -0.05, "Pt60": -0.01, "F65": -0.73, "H66": 0.69}, "work_function_eV": 6.15, "dipole_e_Å": -0.19}, {"state": "the surface after the step", "is": "a minimum", "bonded_neighbours_Å": {"Pt53": "9 Pt at 2.78 to 2.79", "Pt56": "9 Pt at 2.77 to 2.79", "Pt57": "9 Pt at 2.78 to 2.79", "Pt60": "9 Pt at 2.78 to 2.79"}, "bader_charges_e": {"Pt53": -0.05, "Pt56": -0.05, "Pt57": -0.05, "Pt60": -0.05}, "work_function_eV": 5.82, "dipole_e_Å": 0.0}, {"state": "the leaving gas", "is": "a molecule of HF", "lengths_Å": {"H66–F65": 0.92}, "stiff_vibrations_per_cm": [4095], "bonded_neighbours_Å": {"F65": "H66 0.92", "H66": "F65 0.92"}, "bader_charges_e": {"F65": -0.72, "H66": 0.72}, "homo_lumo_gap_eV": {"r²SCAN+rVV10": 9.73}}]}, "structures": {"about": "Positions in Å of the reacting groups and the atoms that hold them, with the vacuum along +z. The slab is periodic in its plane, so two bonded atoms may be printed a cell apart. The minima and saddles are r²SCAN+rVV10's.", "the path's start": "Pt53 2.76 6.41 12.79; Pt56 4.13 4.00 12.91; Pt57 5.54 6.42 12.78; Pt60 6.94 4.00 12.86; F65 7.05 3.98 14.81; H66 4.10 4.01 14.45", "the saddle": "Pt53 2.84 6.40 12.79; Pt56 4.23 3.99 12.88; Pt57 5.62 6.43 12.77; Pt60 7.08 4.03 12.84; F65 6.46 3.91 14.83; H66 5.14 3.93 14.25", "the path's end": "Pt53 2.79 6.41 12.79; Pt56 4.18 4.00 12.80; Pt57 5.57 6.41 12.79; Pt60 6.97 4.01 12.78; F65 6.17 4.00 15.61; H66 5.45 3.99 15.02"}, "notes_on_the_results": {"doubts": ["The program warned of the electronic state or energy of the surface before the step (unconfirmed nonmagnetic state).", "The program warned of the electronic state or energy of the path's start (unconfirmed nonmagnetic state).", "The program warned of the electronic state or energy of the saddle (unconfirmed nonmagnetic state).", "The program warned of the electronic state or energy of the path's end (unconfirmed nonmagnetic state)."]}, "run_times": ["search for the lowest product with the learned potential PET-MAD and D3(BJ), 2 runs (66 atoms): 101 to 145 s each on 16 vCPUs (AMD EPYC, Intel Xeon).", "first guesses at the step's saddles with the learned potential PET-MAD and D3(BJ), 2 runs (66 atoms): 117 to 207 s each on 16 vCPUs (AMD EPYC, Intel Xeon).", "relaxations with a learned potential, and not DFT, 2 runs (64 to 66 atoms): 7 to 31 s each on one shared H100.", "checks of the proposed structures with the learned potential PET-MAD and D3(BJ), 3 runs (66 atoms): 11 to 67 s each on 8 vCPUs (AMD EPYC, Intel Xeon).", "r²SCAN+rVV10 relaxation in our DFT code, with the learned potential PET-MAD choosing the steps, 9 runs (64 to 66 atoms): 126 to 439 s each on 16 vCPUs (AMD EPYC, Intel Xeon).", "r²SCAN+rVV10 single point in our DFT code, with a search for lower electronic states, 12 runs (64 to 66 atoms): 1,340 to 6,048 s each on 16 vCPUs (AMD EPYC, AMD EPYC 9755, Intel Xeon).", "r²SCAN+rVV10 relaxation of a molecule in our DFT code, with the learned potential PET-MAD choosing the steps, 2 runs (2 atoms): 13 to 32 s each on 8 vCPUs (AMD EPYC, Intel Xeon).", "r²SCAN+rVV10 single point of a molecule in our DFT code, with a search for lower electronic states, 2 runs (2 atoms): 13 to 34 s each on 8 vCPUs (AMD EPYC, Intel Xeon).", "search for the step's paths with the learned potential PET-MAD and D3(BJ) (66 atoms): 718 s on 16 vCPUs (Intel Xeon).", "searches for saddles and their ends with a learned potential, and not DFT, 3 runs (66 atoms): 4 to 85 s each on one shared H100.", "turning groups about their bonds, with no energies: 3 s on 4 vCPUs (AMD EPYC).", "r²SCAN+rVV10 search for saddles and their ends in our DFT code, with the learned potential PET-MAD choosing the steps (66 atoms): 2,926 s on 16 vCPUs (Intel Xeon).", "rev-vdW-DF2 single point of a molecule in our DFT code, with a search for lower electronic states (2 atoms): 12 s on 8 vCPUs (AMD EPYC 9755).", "RPBE single point of a molecule in our DFT code, with a search for lower electronic states (2 atoms): 13 s on 8 vCPUs (AMD EPYC 9755).", "rev-vdW-DF2 single point in our DFT code, with a search for lower electronic states (66 atoms): 400 s on 16 vCPUs (AMD EPYC).", "RPBE single point in our DFT code, with a search for lower electronic states (66 atoms): 317 s on 16 vCPUs (AMD EPYC).", "rev-vdW-DF2 single points on 3 structures in our DFT code, with a search for lower electronic states (66 atoms): 1,316 s on 16 vCPUs (Intel Xeon).", "RPBE single points on 3 structures in our DFT code, with a search for lower electronic states (66 atoms): 1,080 s on 16 vCPUs (AMD EPYC).", "r²SCAN+rVV10 force constants by finite differences in our DFT code, 4 runs (64 to 66 atoms): 1,061 to 1,676 s each on 16 vCPUs (AMD EPYC, Intel Xeon).", "r²SCAN+rVV10 force constants by finite differences in our DFT code (2 atoms): 49 s on 8 vCPUs (AMD EPYC 9755)."]}